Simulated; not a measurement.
{"formula": "RuSb2", "space_group": "Pnnm", "property": "relaxed structure and ground state", "method": {"name": "rVV10", "program": "VASP 6.6.1", "in_general": "The crystal is relaxed with density functional theory in VASP, a plane-wave PAW code, using rVV10, a nonlocal van der Waals functional, with spin. DFT starts from a learned potential's guess (PET-MAD or PET-OMat) where that lies near the starting structure, and from the starting structure too where the guess goes far. A few collinear magnetic orders are tried wherever a moment survives, and the relaxation keeps the starting symmetry unless such an order lowers it. All this is at 0 K, for perfectly ordered crystals, without zero-point energy, spin–orbit coupling or a Hubbard U. VASP gives the energies, forces and stresses, and our own optimiser moves the atoms and the cell, with the stress corrected for the finite cutoff."}, "structure": {"cell": {"a": 6.078, "b": 6.832, "c": 3.27}, "sites": [["Ru", "2a", 0, 0, 0], ["Sb", "4g", 0.182, 0.3582, 0]], "relaxed_in": "rVV10", "starting_structure": "a measured one from the Crystallography Open Database", "before_relaxation": {"space_group": "Pnnm", "cell": {"a": 5.951, "b": 6.674, "c": 3.179}, "sites": [["Ru", "2a", 0, 0, 0], ["Sb", "4g", 0.1812, 0.359, 0]]}}, "values": {"volume_Å3_per_atom": 22.63, "density_g_per_cm3": 8.43, "formation_energy_eV_per_atom": -0.151, "band_gap_eV": 0.09, "least_direct_gap_eV": 0.48, "magnetic_order": "none"}, "measured": ["Measured at an unlisted temperature: a = 5.951 Å, b = 6.674 Å and c = 3.179 Å (Acta Chemica Scandinavica A 31, 253, 1977; COD 9009915). The relaxed volume is 7.5% larger. In the measured cell, the relaxed fractional coordinates put every atom within 0.01 Å of its measured place."], "notes_on_the_results": {"notes": ["Relaxed RuSb₂: space group Pnnm, 6 atoms in the primitive cell, 22.63 Å³ per atom, 8.43 g/cm³", "Neighbours: Ru has 6 Sb (2 at 2.69 and 4 at 2.71 Å) and 2 Ru at 3.27 Å. Sb has 3 Ru (1 at 2.69 and 2 at 2.71 Å) and 1 Sb at 2.94 Å.", "Formation energy: −0.151 eV per atom, from hcp Ru (space group P6_3/mmc) and rhombohedral Sb (space group R-3m).", "Magnetism: no moments survive from a start with parallel spins.", "Band gap (rVV10): 0.09 eV, indirect, from the zone-boundary point k = (0.5, 0.5, 0.5) to a point near k = (0, 0, 0.28). The least direct gap is 0.48 eV, at a point near k = (0.02, 0.3, 0.25). Here k is in the reciprocal axes of the conventional cell."]}, "run_times": {"this_calculation": ["VASP, rVV10 single point, 3 runs (6 atoms): from 30 s (192 k-points) to 35 s (160 k-points) on 16 vCPUs (AMD EPYC), summing to 98 s.", "The learned potential PET-OMat, finite-difference Hessian to precondition DFT's relaxation (6 atoms): 8 s on 4 vCPUs (AMD EPYC).", "VASP, rVV10 relaxation (6 atoms, 160 k-points, 3 steps): 86 s on 16 vCPUs (AMD EPYC).", "VASP, rVV10 single point with band energies (6 atoms, 160 k-points, bands at 276 k-points): 3.5 min on 16 vCPUs (Intel Xeon).", "Together these used 1.8 vCPU-hours."]}}